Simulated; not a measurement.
{"formula": "In(TeO3)Br", "space_group": "P2_1/c", "property": "band gap", "method": {"name": "HSE06, without phonons or spin–orbit coupling, but for the values that name the coupling", "program": "dft"}, "notes": ["The change that spin–orbit coupling makes to the gap is from HSE06 made self-consistent with it.", "Coordinates of k are in the reciprocal axes of the conventional cell."], "values": {"band_gap_eV": 4.19, "gap_type": "indirect", "valence_top_at": "Γ", "conduction_bottom_at": "zone-boundary point k = (0.5, 0, 0)", "least_direct_gap_eV": 4.23, "least_direct_gap_at": "zone-boundary point k = (0.5, 0, 0)", "band_gap_with_spin_orbit_eV": 4.07, "gap_type_with_spin_orbit": "direct, or nearly so", "least_direct_gap_with_spin_orbit_eV": 4.07}, "structure": {"cell": {"a": 8.557, "b": 6.874, "c": 7.219, "beta": 103.05}, "sites": [["In", "4e", 0.1714, 0.2496, 0.2963], ["Te", "4e", 0.196, 0.7281, 0.5526], ["Br", "4e", 0.414, 0.2081, 0.6127], ["O", "4e", 0.0298, 0.2141, 0.5083], ["O", "4e", 0.1733, 0.5552, 0.7498], ["O", "4e", 0.176, 0.5544, 0.3444]], "relaxed_in": "r²SCAN+rVV10", "starting_structure": "a calculated one from the Materials Project"}, "ground_state": {"method": "r²SCAN+rVV10", "program": "dft", "energy_above_hull_meV_per_atom": 0, "band_gap_eV": 3.44, "band_gap_with_spin_orbit_eV": 3.35, "magnetic_order": "none"}, "notes_on_the_results": {"on_the_method": {"known_error": "In our tests on crystals other than halides to which it gave 4 to 6 eV, HSE06 missed 14 measured band gaps by 0.4 eV on average, nearly always too narrow, and 28 edges of absorption by as much, either way."}}, "run_times": {"this_property": ["HSE06 single point with band energies, 2 runs (24 atoms): 27 s (12 k-points, bands at 1 k-point) and 39 s (18 k-points, bands at 6 k-points) on 16 vCPUs (AMD EPYC).", "HSE06+SOC single point with band energies (24 atoms, 12 k-points, bands at 1 k-point): 1.8 min on 32 vCPUs (AMD EPYC).", "Together these used 74 vCPU-minutes."]}}